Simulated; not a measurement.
{"formula": "C11H10O4", "space_group": "P-1", "property": "Bader charges", "method": {"name": "r²SCAN+rVV10, with Bader's analysis of the density", "program": "our DFT code", "known_error": "In our tests on over 100 crystals, our DFT code's and VASP's mean charges of an element differed by 0.01 e in the median, and by about 0.3 e at most, in perchlorates, where our DFT code's match a calculation with all the electrons."}, "notes": ["Sites are numbered by element in the order of the structure's list, and are given only where an element's atoms differ by 0.05 e or more.", "A Bader charge is not an oxidation state: in a salt it's usually smaller, and in an alloy it also counts how the atoms share the space.", "Our own script averages the atoms' charges, and gives any maximum of the density on a bond between two like atoms of a non-metal or metalloid to those atoms.", "The remaining notes are on the crystal's structure and ground state.", "In a crystal of molecules, the gap in r²SCAN+rVV10 was typically 35 to 45% narrower than by G₀W₀ in our tests."], "structure": {"cell": {"a": 4.764, "b": 8.86, "c": 11.639, "alpha": 111.36, "beta": 91.62, "gamma": 95.35}, "sites": [["C", "2i", -0.0072, 0.093, 0.3382], ["C", "2i", 0.0018, 0.27, 0.3571], ["C", "2i", 0.2023, 0.0212, 0.7365], ["C", "2i", 0.2348, 0.685, 0.0337], ["C", "2i", 0.2157, 0.049, 0.4072], ["C", "2i", 0.2237, 0.3247, 0.2856], ["C", "2i", 0.2674, 0.2233, 0.1639], ["C", "2i", 0.3798, 0.4773, 0.3388], ["C", "2i", 0.3852, 0.5645, 0.8449], ["C", "2i", 0.4206, 0.4641, 0.7256], ["C", "2i", 0.4645, 0.2822, 0.102], ["H", "2i", 0.0447, 0.344, 0.4554], ["H", "2i", 0.037, 0.7398, 0.0376], ["H", "2i", 0.2067, 0.7078, 0.6709], ["H", "2i", 0.2012, 0.1488, 0.7506], ["H", "2i", 0.152, 0.103, 0.1204], ["H", "2i", 0.2826, 0.6619, 0.1177], ["H", "2i", 0.3679, -0.0115, 0.7858], ["H", "2i", 0.297, 0.3468, 0.6814], ["H", "2i", 0.3506, 0.5532, 0.4336], ["H", "2i", 0.372, 0.8772, 0.4403], ["O", "2i", 0.2146, 0.5349, 0.9286], ["O", "2i", 0.2139, 0.8927, 0.3867], ["O", "2i", 0.3891, 0.1552, 0.4803], ["O", "2i", 0.4616, 0.792, 0.0163]], "relaxed_in": "r²SCAN+rVV10", "starting_structure": "a measured one from the Crystallography Open Database"}, "values": {"mean_charges_e": {"C": 0.31, "H": 0.13, "O": -1.18}, "charges_of_unlike_sites_e": {"C1": -0.02, "C2": 0.03, "C3": -0.06, "C4": 0.94, "C5": 1.63, "C6": 0.0, "C7": -0.01, "C8": -0.03, "C9": 0.47, "C10": 0.01, "C11": 0.47, "H1": 0.04, "H2": 0.07, "H3": 0.05, "H4": 0.08, "H5": 0.06, "H6": 0.09, "H7": 0.09, "H8": 0.09, "H9": 0.06, "H10": 0.66, "O1": -1.12, "O2": -1.24, "O3": -1.25, "O4": -1.12}, "mean_basin_volumes_Å3": {"C": 9.4, "H": 5.9, "O": 15.6}}, "ground_state": {"method": "r²SCAN+rVV10", "program": "our DFT code", "energy_above_hull_meV_per_atom": 249, "magnetic_order": "none"}, "notes_on_the_results": {"notes": ["The remaining notes are on the crystal's structure and ground state.", "Its volume ends 6% smaller than in the measured structure from which it began. The calculation leaves out thermal and zero-point expansion."]}, "run_times": {"this_property": ["Our DFT code, r²SCAN+rVV10 single point with Bader charges (50 atoms, 96 k-points): 28 s on 16 vCPUs (AMD EPYC)."]}}